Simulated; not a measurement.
{"formula": "ZnCoF4", "space_group": "P2_1/c", "property": "lattice thermal conductivity", "of": {"temperature_K": 600}, "method": {"name": "the phonons' Boltzmann equation with three-phonon, four-phonon and isotope scattering but none by spins, and wave-like tunnelling between branches, on forces from r²SCAN+U", "program": "The DFT code, phono3py 4.13 and FourPhonon 1.3, with our own scripts for the force constants", "known_error": "In our tests near 300 K, some in PBEsol, crystals that were too anharmonic for this method or had imaginary modes came out at 0.3 to 4 times the measured value."}, "notes": ["The crystal is taken as perfectly ordered, and any mixing of its elements on one kind of site, as in a solid solution, would usually lower the conductivity, and greatly if their masses differ widely.", "The forces are those of the antiferromagnetic state that was calculated, at 0 K. Heat that the spins carry is left out, and so is their scattering of phonons. That scattering would lower the lattice's part, above all where the spins are disordered. In our test at 300 K, MnF₂, MnO and MnTe, and NiO and Fe₂O₃ with a U, came out at 0.7 to 1.4 times their measured conductivities, but Cr₂O₃ at 3.4 times.", "An element's sites are numbered in the order in which the structure lists them.", "Wavevectors q are in the reciprocal axes of the conventional cell.", "The remaining notes are on the crystal's structure and ground state.", "In our tests on five chlorides and bromides, the gap in r²SCAN with a U was up to 1.5 eV too narrow. We have tested no fluoride, whose gap may be several eV too narrow.", "r²SCAN+U can choose the wrong magnetic order, or give one to a crystal that really has none."], "caution": "Some of these results are doubtful; see the notes after them.", "structure": {"cell": {"a": 5.661, "b": 4.698, "c": 5.655, "beta": 112.05}, "sites": [["Zn", "2a", 0, 0, 0], ["Co", "2d", 0.5, 0, 0.5], ["F", "4e", 0.1506, 0.197, 0.345], ["F", "4e", 0.3464, 0.6944, 0.6485]], "relaxed_in": "r²SCAN+U (U = 2.3 eV on Co)", "starting_structure": "a calculated one from the Alexandria database"}, "values": {"conductivity_W_per_m_K": null}, "ground_state": {"method": "r²SCAN+U", "program": "dft", "energy_above_hull_meV_per_atom": 0, "magnetic_order": "antiferromagnetic"}, "notes_on_the_results": {"notes": ["The conductivity isn't settled, since in displacements as large as thermal motion's at 600 K the cubic forces are 30.9% of the harmonic ones, and we trust force constants of the lattice at rest only up to 30%. Its phonons' widths are on average 6.8% of their frequencies. The fitted force constants give no imaginary phonon.", "The solution itself came to 3.77 W/(m K), as a mean over directions. That and the figures below may be far off, and count as no values. In our tests, crystals that were too anharmonic mostly came out at 0.4 to 0.9 times their measured conductivities, but CuI at 4 times. The force constants were fitted to the forces in 58 randomly displaced supercells, with Born charges found by perturbation theory with PBEsol+U, on the crystal as relaxed in that, with a U of 3.32 eV on Co.", "By direction, the solution came to 3.73 W/(m K) along a, 3.32 along b and 3.82 along c, and its principal values are 3.32, 3.40 and 4.59. The lowest lies along b.", "The heat capacity is 3.43 MJ/(m³ K). In displacements as large as classical thermal motion's, the cubic forces are 31% of the harmonic ones. The strongest bonds set that figure, which says little of a loosely held atom. Over all the modes, most of which carry little heat, the phonons' widths are on average 6.8% of their frequencies. Four-phonon collisions make 20% of the scattering of those that carry the heat.", "Half of the heat is carried by phonons below 83 cm⁻¹, and nine tenths below 214, in a spectrum that reaches 522. Half is carried by free paths of over 6.7 nm, in modes that hold 2.2% of the heat capacity. Half is carried by phonons that are faster than 2.8 km/s, and half by those that live longer than 2.0 ps. These medians follow whichever modes still carry the heat, so more scattering can raise them.", "By frequency, in steps of 50 cm⁻¹ from zero, the shares of the heat are 28, 34, 17, 9, 4 and 3%, with 5% above 300. By branch, counted from the lowest at each wavevector, the first 6 carry 29, 21, 10, 7, 3 and 4%, and the other 30 together 25%.", "These are the 8 modes with the largest shares of the heat on this mesh of 729 wavevectors, each with its number of equivalent wavevectors, its frequency, speed and lifetime, and their joint share: branch 3 at q = (1/9, 0, 0), ×2, 44 cm⁻¹, 6.3 km/s, 8.1 ps, 1.4%; branch 1 at q = (1/9, 0, 0), ×2, 19 cm⁻¹, 2.7 km/s, 41 ps, 1.4%; branch 1 at q = (0, 0, 1/9), ×2, 20 cm⁻¹, 2.8 km/s, 39 ps, 1.3%; branch 1 at q = (1/9, 1/9, 0), ×4, 25 cm⁻¹, 2.9 km/s, 17 ps, 1.3%; branch 1 at q = (0, 1/9, 1/9), ×4, 25 cm⁻¹, 2.9 km/s, 16 ps, 1.2%; branch 3 at q = (0, 0, 1/9), ×2, 44 cm⁻¹, 6.3 km/s, 6.6 ps, 1.2%; branch 2 at q = (0, 1/9, 1/9), ×4, 37 cm⁻¹, 3.5 km/s, 9.9 ps, 1.1%; branch 1 at q = (0, 1/9, 0), ×2, 22 cm⁻¹, 2.8 km/s, 23 ps, 1.1%. The modes nearest Γ also stand for the longer waves that the mesh misses, so their shares, and those of the lowest frequencies, depend on the mesh. The four-phonon rates are sampled at random, so the lifetime and share of a mode that is scattered mostly that way can be far off.", "It would be 23% higher without four-phonon scattering, the same with one isotope of each element, and the same by relaxation times. Tunnelling between modes gives 20% of it, or 0.76 W/(m K), which is left out of the shares of the heat above. Our own correction for the longest sound waves, which phono3py's mesh samples poorly, gives 7% of the conductivity. In grains of 100 nm, whose walls scatter every phonon, it is 3.39 W/(m K), or 90% as much. That includes 0.76 W/(m K) of tunnelling, which was calculated again with the walls' scattering added to the modes' widths. Of the heat in those grains, tunnelling aside, half is carried below 89 cm⁻¹ and nine tenths below 234, and the lowest three branches carry 55%. With tunnelling, the conductivity within such a grain is 3.33 W/(m K) along a, 2.98 along b and 3.43 along c. Tunnelling isn't calculated again for the mean values without four-phonon scattering and with one isotope of each element, but is held at 0.76 W/(m K).", "By the fitted force constants, the lowest optical mode at Γ is 56 cm⁻¹, with 100% of its kinetic energy on F (53% on F1 and 47% on F2); and the lowest mode of the waves that double the cell, at q = (1/2, 1/2, 1/2), is 66 cm⁻¹, with 46% of its kinetic energy on Zn, 33% on Co and 21% on F (11% on F2 and 10% on F1). A mode can be low because its atoms are heavy, so these shares needn't show which atom is held most loosely.", "At 600 K its phonons are strongly damped. Heat then also shifts their frequencies, which is left out, and can change the value by a third or more.", "A separate calculation of its harmonic spectrum, by frozen waves, found no imaginary mode at its own wavevectors."]}, "run_times": {"this_property": ["Drawing of randomly displaced supercells: 3 s on 4 vCPUs (AMD EPYC).", "r²SCAN+U single point, 62 runs (spin-polarised): from 36 s (96 atoms, 4 k-points) to 3.1 min (120 atoms, 6 k-points) on 16 vCPUs (AMD EPYC), summing to 1.7 h.", "PBEsol+U single point, 4 runs (24 atoms, spin-polarised): from 10 s (24 k-points, light settings) to 21 s (36 k-points) on 4 vCPUs (AMD EPYC), summing to 61 s.", "PBEsol+U single point (24 atoms, 144 k-points, spin-polarised): 14 s on 16 vCPUs (AMD EPYC).", "PBEsol+U search for the lowest filling of the orbitals, 2 runs (24 atoms, 8 k-points, spin-polarised, light settings): 9 to 46 s each on 4 vCPUs (AMD EPYC).", "PBEsol+U relaxation (24 atoms, 36 k-points, spin-polarised, 5 steps): 15 s on 16 vCPUs (AMD EPYC).", "PBEsol+U single point with band energies, 2 runs (24 atoms, 144 k-points, spin-polarised): 14 s (bands at 11 k-points) and 22 s (bands at 64 k-points) on 16 vCPUs (AMD EPYC).", "PBEsol+U DFPT permittivity and Born charges with their ground state (24 atoms, 36 k-points, further k-points of its own for the field's response, spin-polarised): 83 s on 16 vCPUs (AMD EPYC).", "phono3py and FourPhonon, phonon Boltzmann transport with three-phonon scattering and randomly sampled four-phonon processes, after a fit of force constants to given forces (12 atoms, 729 three-phonon q-points): 5.7 min on 16 vCPUs (AMD EPYC).", "Together these used 29 vCPU-hours."]}}